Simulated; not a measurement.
{"step": "Ni(tmeda)Cl2* → Ni(tmeda)Cl* + Cl*", "covered_by": "Ni*, 12 in the cell, or 7.8 a nm²", "abbreviations": {"tmeda": "tetramethylethylenediamine, C6H16N2"}, "face": "NiSi(111)", "about": "Part of a network of reactions for the thermal atomic layer deposition of NiSi on itself. The slab was cut from the crystal at rev-vdW-DF2's lattice (a = 5.156, b = 3.364, c = 5.600 Å), and is 8.2 Å thick, with its lowest 57% of atoms held and Ni and Si outermost. In rev-vdW-DF2 it had the lowest surface energy, by only 1 to 3%, of 39 endings of 9 low-index faces that aren't polar, each in its smallest cell, at chemical potentials midway between those of the film's equilibria with its two neighbouring solids. In rev-vdW-DF2's tests of this slab with Cl, CO and an adatom, a finer k-mesh than the energies' moved an energy of adsorption by up to 0.01 eV (0.8%), a wider cell (where the site was the same) by 0.009 eV (0.7%), and more held layers by 0.03 eV (2.3%), where the percentages are of those energies' mean size.", "method": "Plane-wave PAW DFT in our DFT code. rev-vdW-DF2 made the structures and vibrations, from starts that learned potentials proposed, and r²SCAN+rVV10, optB88-vdW and RPBE are single points on those structures. optB88-vdW is close kin to rev-vdW-DF2, so their agreement shows little. RPBE has no dispersion, so it binds large fragments too weakly, to the slab and to each other. A star marks what is adsorbed. Energies are electronic, with no zero-point energy unless they say so. PET-MAD ran with D3 dispersion. The slab is Ni56Si64, with its lowest 68 atoms held, in a cell of 1.54 nm² by 27.5 Å, with a dipole correction. Its k-mesh is 2×2 shifted for structures and 3×3 shifted for energies, which are extrapolated from a Gaussian smearing of 0.2 eV. Each energy had a search for lower electronic states. rev-vdW-DF2's also tested for a magnet, and the other methods have spin only where it found one. But r²SCAN+rVV10, which favours magnets, was tried with spin on this layer in any case. In a bond or a structure the slab's atoms are marked (s) and the layer's (l), and z is from the slab's highest atom under the layer alone. Atoms count as bonded within 1.22 times the sum of their covalent radii plus 0.1 Å, and hollows of different stacking aren't told apart. Wavenumbers are with the slab held still, so by the reduced mass the stretch of a bond to one of its atoms is too low, by up to about half where that atom is much the lighter. The layer is held still too, so the stretch of a heavy atom's bond to one of its light atoms can be several times too low. The layer serves as the surface. Its atoms stay near their places in the lowest arrangement found in which all touch the slab, and none of the slab's moves by over about 1.8 Å. Each energy is taken against that layer alone. Whatever the equation names is added to the whole layer. Whether such a layer would form, or last at a process's temperature, isn't tested here. Each reactant and product is at its lowest found, in a cell of its own with the whole layer. But Ni(tmeda)Cl2* was sought by landing the free molecule, so a lower form may lie behind a barrier. A path may pass through such a form, and the values still count from the given one.", "the_layer_alone_in_rev-vdW-DF2": {"copies_by_their_bonds": {"Ni to 4 Ni and 4 Si": 4, "Ni to 1 Ni and 4 Si": 4, "Ni to 2 Ni and 3 Si": 4}, "contacts_of_bonding_length_between_copies": {"Ni–Ni": 12}, "it_rebuilds_the_face": "It moves atoms of the slab by up to about 1.1 Å."}, "search": "The learned potential PET-MAD began 18 scans and 40 guesses with the bonds half made, and refined the lowest. Another search began from a low pose of Ni(tmeda)Cl2* that DFT had relaxed, and DFT also tried pulling that apart. DFT tried only the lowest few paths, and a lower one may exist. Moves between sites are taken to be faster than the step.", "known_errors": ["Against 15 barriers of small molecules on Ru, Rh, Ir and NiAl, derived from measurements (three are those of functionals that match molecular beams, one of them RPBE), the mean absolute error was 0.41 eV (46% of the mean size) in rev-vdW-DF2, 0.50 (55%) in r²SCAN+rVV10, 0.35 (39%) in optB88-vdW and 0.16 (18%) in RPBE. On average rev-vdW-DF2 put the 7 from the gas 0.56 eV (77%) too low, the 5 splittings on the surface 0.29 eV (31%) too low and the 3 recombinations 0.28 eV (22%) too high. In rev-vdW-DF2, 29 differences between them of over 0.2 eV (0.87 on average) were 58% off, and 86% had the right sign. So rev-vdW-DF2 missed our pass mark (0.2 eV and 25%, with differences under 50% off and 85% right in sign). RPBE met it. Trends between faces are barely tested. No measured case had a halogen, a precursor or a large ligand, or was on Mo or a silicide.", "In all 26 whole reactions that were checked against tabulated enthalpies (of metal halides, carbonyls and RuO₄), all four methods put the way from the gaseous precursor to the film too far uphill, by a mean 1.6 to 1.9 eV a molecule (47% to 57% of the mean size). Their spread doesn't show this error, and how it's shared among the steps is unknown.", "That check is of clean faces. Among spectators only two values were checked, water's binding among O on Ru and CO's barrier to burning among O on Rh (with 0.44 of a layer, against the measured 0.5), and the mean absolute error was 0.18 eV (20% of the mean size) in rev-vdW-DF2, 0.33 (37%) in r²SCAN+rVV10, 0.18 (21%) in optB88-vdW and 0.27 (30%) in RPBE. These are too few for a pass.", "A lower arrangement may exist. A fragment that is no step's reactant has seldom had such a start.", "Of 161 random states and tops on covered faces, a search twice as long from another seed found one lower by over 0.1 eV for 29 (18%), by 1.12 eV at most, and only a higher one for 25. It found one for 1 of the 2 that had none.", "In 14 random cases with no spin in the narrower cells, VASP's r²SCAN+rVV10 gave the saddles' heights over their two ends within 0.008 eV of this program's on average (1.0% of their mean size), and 0.04 eV at worst."], "outcome": "In DFT a rough band between a minimum of the reactants and one of the products showed no saddle above both, so the top is the highest minimum on it.", "top_above_the_reactants_eV": {"covered": {"rev-vdW-DF2": 0.01, "r²SCAN+rVV10": 0.1, "optB88-vdW": 0.01, "RPBE": 0.04, "range": "0.09 eV, of values near zero (0.09 eV without RPBE)"}}, "top_above_the_free_molecule_eV": {"covered": {"rev-vdW-DF2": -2.76, "r²SCAN+rVV10": -2.51, "optB88-vdW": -2.89, "RPBE": -0.92, "range": "1.97 eV, 87% of their mean size (0.38 eV without RPBE)", "signs": "agree"}, "clean": {"rev-vdW-DF2": -2.1, "r²SCAN+rVV10": -2.01, "optB88-vdW": -2.24, "RPBE": -0.44}}, "rise_of_the_top_from_the_clean_face_eV": {"rev-vdW-DF2": -0.66, "r²SCAN+rVV10": -0.51, "optB88-vdW": -0.65, "RPBE": -0.49, "range": "0.17 eV, 29% of their mean size (0.15 eV without RPBE)", "signs": "agree"}, "rates": {"about": "By transition-state theory, at kT/h over the highest in free energy of the top and the two sides, with no tunnelling, diffusion or count of equivalent paths. Where two fragments meet, a constant is per site, and is to be multiplied by both coverages. The adsorbate's atoms vibrate harmonically on a rigid slab, with imaginary modes and those under 50 cm⁻¹ raised to that, which understates the entropy of what is loosely bound. They leave out the layer's own vibrations and the entropy of its arrangements. The products apart have no energy here, so no rise to them is counted.", "°C": [200, 300, 400], "forward": {"rev-vdW-DF2_zero_point_change_to_the_top_eV": 0.0, "rev-vdW-DF2_prefactor_over_the_top_at_300_°C_per_s": "2.0e+13", "log10_rate_constant_per_s": {"rev-vdW-DF2": [13.0, 13.1, 13.1], "r²SCAN+rVV10": [12.2, 12.4, 12.6], "optB88-vdW": [13.0, 13.1, 13.1], "RPBE": [12.8, 13.0, 13.1], "range": [0.8, 0.7, 0.5], "range_without_RPBE": [0.8, 0.7, 0.5]}}, "from_the_gas": {"about": "Of an ideal gas that is trapped at every collision, and then either leaves or takes this step, on 15 sites a nm².", "collisions_per_site_and_s_at_10_Pa": [5200.0, 4700.0, 4300.0], "log10_chance_per_collision": {"rev-vdW-DF2": [0.0, 0.0, 0.0], "r²SCAN+rVV10": [0.0, 0.0, 0.0], "optB88-vdW": [0.0, 0.0, 0.0], "RPBE": [0.0, 0.0, 0.0], "range": [0.0, 0.0, 0.0], "range_without_RPBE": [0.0, 0.0, 0.0]}}}, "in_rev-vdW-DF2": {"apart": {"Ni(tmeda)Cl2*": "Ni to 1 Ni and 1 Si; Cl to 1 Ni (×2)"}, "along_the_path": {"before": {"eV_against_the_top_on_the_structures_mesh": 0.0, "parting_Ni1–Cl26_Å": 2.73, "bonded": "Ni to 1 Ni and 1 Si; Cl to 1 Ni (×2)"}, "top": {"eV_against_the_top_on_the_structures_mesh": 0.0, "parting_Ni1–Cl26_Å": 2.73, "bonded": "Ni to 1 Ni and 1 Si; Cl to 1 Ni (×2)"}, "after": {"eV_against_the_top_on_the_structures_mesh": -0.79, "parting_Ni1–Cl26_Å": 5.3, "bonded": "Ni to 1 Ni and 2 Si; Cl to 2 Ni; Cl to 1 Ni"}}, "at_the_top": {"bonds_to_the_slab_Å": {"Ni1–Si(s)": [2.29], "Ni1–Ni(l)": [2.69], "Cl26–Ni(l)": [2.21], "Cl27–Ni(l)": [2.22]}, "own_bonds_Å": {"Ni1–N6": 2.03, "C2–N6": 1.49, "N6–C7": 1.48, "N6–C11": 1.49, "C11–C14": 1.51, "Ni1–N17": 2.23, "C14–N17": 1.48, "N17–C18": 1.48, "N17–C22": 1.48, "Ni1–Cl27": 2.24}, "bader_charge_e": -0.39, "bader_charges_e": {"Ni1": 0.46, "C2": 0.27, "N6": -0.92, "C7": 0.27, "C11": 0.29, "C14": 0.32, "N17": -0.94, "C18": 0.3, "C22": 0.3, "Cl26": -0.57, "Cl27": -0.51}, "work_function_eV": {"the_layer_alone": 4.9, "with_it": 3.82}, "wavenumbers_cm-1": "32 37 46 50 66 77 104 116 121 164 178 185 205 220 236 237 255 261 271 272 276 301 311 374 392 429 445 457 493 584 762 788 917 941 972 995 1002 1029 1055 1077 1080 1106 1144 1165 1194 1214 1234 1265 1270 1333 1369 1383 1387 1409 1414 1416 1422 1427 1431 1436 1443 1443 1446 1458 1462 2888 2891 2898 2900 2908 2916 2980 2986 3002 3007 3011 3015 3043 3050 3055 3056", "structure_Å": "Ni1 0.00 0.00 2.34; C2 0.51 -2.87 2.48; H3 0.81 -2.95 1.43; H4 0.93 -3.73 3.03; H5 -0.58 -2.89 2.53; N6 1.05 -1.60 3.03; C7 2.52 -1.59 2.79; H8 2.97 -2.48 3.26; H9 2.96 -0.68 3.22; H10 2.73 -1.61 1.72; C11 0.86 -1.55 4.51; H12 1.29 -2.47 4.96; H13 1.43 -0.69 4.88; C14 -0.60 -1.42 4.86; H15 -0.74 -1.41 5.95; H16 -1.17 -2.28 4.47; N17 -1.14 -0.19 4.24; C18 -0.85 0.98 5.09; H19 -1.23 1.88 4.61; H20 -1.33 0.87 6.09; H21 0.24 1.10 5.22; C22 -2.60 -0.32 4.06; H23 -2.99 0.60 3.62; H24 -2.80 -1.15 3.37; H25 -3.10 -0.52 5.03; Cl26 2.03 1.77 2.77; Cl27 -1.32 1.77 1.96; Si(s) 0.85 -0.09 0.21; Ni(l) -1.58 0.44 0.20; Ni(l) 2.48 1.54 0.63"}}, "notes": ["Each method takes the free molecule at its own lowest spin, with 0 unpaired electrons in rev-vdW-DF2, but 2 in r²SCAN+rVV10 and 2 in RPBE. On the surface they all began from rev-vdW-DF2's spin, so one that favours another may bind it too weakly, by up to several tenths of an eV.", "The two faces' tops are bound in unlike ways, so their difference includes a change of path."], "doubts": ["Some of these results are doubtful; see the notes after them."], "notes_on_the_results": {"doubts": ["In rev-vdW-DF2 1 of 4 starts of Ni(tmeda)Cl2* didn't stay as they were. The lowest of those became Ni(tmeda)Cl* + Cl*, 0.62 eV below the given state, which may be short-lived.", "On PET-MAD 12 of 112 starts of Ni(tmeda)Cl2* broke up, so it may split as it lands. Its state is only the lowest that stayed whole.", "Another path has a saddle in rev-vdW-DF2, at +0.38 eV from this top."]}, "run_times": ["a search for a fragment's layers with the learned potential PET-MAD (157 atoms): 8,563 s on 16 vCPUs (AMD EPYC).", "anneals by molecular dynamics, and relaxations with a learned potential, and not DFT (132 atoms): 110 s on one shared H100.", "relaxations with a learned potential, and not DFT (132 atoms): 2 s on one shared H100.", "rev-vdW-DF2 relaxation of a slab in our DFT code, 4 runs (132 atoms): 207 to 671 s each on 16 vCPUs (AMD EPYC, Intel Xeon).", "rev-vdW-DF2 single point on a slab in our DFT code, with a search for lower electronic states, 4 runs (132 to 159 atoms): 91 to 1,531 s each on 16 vCPUs (Intel Xeon).", "a search for a fragment's poses with the learned potential PET-MAD (159 atoms): 2,483 s on 16 vCPUs (Intel Xeon).", "a search for a step's saddles with the learned potential PET-MAD, 2 runs (159 atoms): 2,998 to 4,208 s each on 16 vCPUs (AMD EPYC, Intel Xeon).", "rev-vdW-DF2 search for a saddle and its ends in our DFT code, with the learned potential PET-MAD choosing the steps, 3 runs (159 atoms): 5,653 to 21,679 s each on 16 vCPUs (AMD EPYC, Intel Xeon).", "r²SCAN+rVV10 single point on a slab in our DFT code, with a search for lower electronic states, 2 runs (132 to 159 atoms): 255 to 621 s each on 16 vCPUs (AMD EPYC, Intel Xeon).", "optB88-vdW single point on a slab in our DFT code, with a search for lower electronic states, 2 runs (132 to 159 atoms): 152 to 203 s each on 16 vCPUs (Intel Xeon).", "RPBE single point on a slab in our DFT code, with a search for lower electronic states, 2 runs (132 to 159 atoms): 84 to 218 s each on 16 vCPUs (AMD EPYC, Intel Xeon).", "r²SCAN+rVV10 single point on a slab in our DFT code, with a search for lower electronic states, 2 runs (132 to 159 atoms): 396 to 889 s each on 32 vCPUs (AMD EPYC, Intel Xeon).", "rev-vdW-DF2 relaxation of a held top in our DFT code, with the learned potential PET-MAD choosing the steps (159 atoms): 443 s on 16 vCPUs (Intel Xeon).", "rev-vdW-DF2 force constants of an adsorbate by finite differences in our DFT code, 5 runs (159 atoms): 1,060 to 2,019 s each on 16 vCPUs (Intel Xeon)."]}